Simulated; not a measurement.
{"subject": "A step of wet etching: the Al–Sb bond of Al(OH)₂(H₂O)–SbH₂, attacked in water by H₂O₂, as an oxidant, with 3 further water molecules", "context": "The cluster is a free molecule that stands for one site of AlSb, with no lattice to hold it. A metal starts with at most four neighbours here, fewer than it has in many solids, and so may react far more easily than its film. Its levels include its uptake of water, which is taken to be fast, so they aren't like for like with a nonmetal's. It can take up only the case's own few waters, which it shares with any second metal, so it may still have too few. The etchant is met in peroxide baths. Clusters and etchants are crossed systematically, so this needn't be a workable etch, and one step's rate isn't a film's etch rate.", "cluster_smiles": "[OH][Al:1]([OH])(<-[OH2])[SbH2:2]", "etchant_smiles": "[OH:3][OH:4]", "numbered_atoms": "1 is the centre, 2 leaves it, and 3 or an atom like it attacks, and parts from 4. Protons on N, O, S and halogens are free to move, so the names are of the starting forms.", "total_charge": 0, "method": {"search": "A learned potential (OrbMol-v2), with a correction for the solvent that we fitted to DFT, searched at random for the complexes, intermediates and saddles, with protons passing directly or by way of the other molecules. It kept only paths on which the named etchant breaks the named bond, though a water may bind the centre too, and which leave the cluster's other bonds whole. So an attack by another of the molecules, on another bond or on a capping group may be faster. Most of that search ran on a quicker network that we taught to copy the potential, which then refined the lowest. A second search tried more of the waters on each metal, and other ways of sharing them and their protons, at the minima and saddles of the likelier paths, and a third did so again at those that then seemed to decide the barrier. DFT converged those that seemed clearly lower, and ωB97M-V chose among them. B3LYP-D4 binds each of a metal's ligands about 10 kJ/mol more weakly than ωB97M-V. That, and its liking for H₃O⁺, were then allowed for in choosing those forms, the paths and the side wells. A further search sought only a 1,2-shift, in which the oxidant's O binds one end of the bond, and the other end moves on to it as the oxidant splits. All structures are closed shells, so no path by way of radicals, or of the solid's own electrons and holes, was searched.", "structures_and_vibrations": "B3LYP-D4 in PySCF, in a C-PCM continuum of water with SMD's radii (but at least 2 Å for metals), then converged the lowest candidates, followed each saddle downhill to both its ends by relaxations in short steps, and gave the vibrations, by differences of its forces. Its basis is def2-SVP on H to F, and def2-TZVP on heavier atoms without the main groups' f functions, with diffuse functions on N, chalcogens and halogens. Every structure, vibration and energy here is from DFT or beyond. ", "energies": "Final energies are single points by PySCF, in the def2-TZVPD basis with density fitting, in SMD's continuum of water at 25 °C, with SMD18's radii for Br and I and at least 2 Å for each metal. Elements past Kr have def2's scalar-relativistic core potentials, and there is no other relativity, no spin–orbit coupling and no counterpoise correction. The second continuum is C-PCM, with 1.2 times the van der Waals radii (1.32 Å for H, and at least 2.4 Å for metals) and no surface tensions. The values in a vacuum are on the same structures. There most ions with two or more negative charges don't bind their last electrons, which only the basis holds in. CCSD(T) is a composite estimate of its basis limit in a vacuum, with ωB97M-V's solvation energy added: Hartree–Fock in quadruple zeta, MP2's correlation extrapolated from triple and quadruple zeta (both by PySCF), and Psi4's DLPNO-CCSD(T) less its local MP2 in triple zeta, with its normal cut-offs, but for a tight one on pairs and looser ones on triples. The bases are jun-cc-pV(n+d)Z for H, B to F and Al to Cl, cc-pwCVnZ for the d block, and aug-cc-pwCVnZ less its highest diffuse shell for the heavier p block, with core potentials from Cu on. The d block's outer cores and the heavier p block's d shells are correlated, and other cores are frozen. On 14 small reactions of ours, the local approximation was 0.014 eV (0.6% of their mean size) from canonical CCSD(T) on average, and at most 0.04 eV (3%), and bound every complex a little too weakly.", "charges_and_bond_orders": "Charges, Wiberg's bond orders (both in intrinsic atomic orbitals) and frontier levels are ωB97M-V's in SMD. Atoms are numbered by their lines in that point's own structure, and angles are in degrees.", "free_energies": "A free energy adds to each method's energy the zero-point and thermal terms of a rigid rotor and harmonic oscillator, with Grimme's free-rotor entropy for soft modes, at 1 mol/L. Each state is the lowest arrangement that was found for it, with no symmetry number or entropy of conformers, so values are for one bond. Changes of conformer and of hydrogen bonds, the moves of protons away from an intermediate's centre or within the reactants' and products' complexes, and a metal's uptake of water are all taken to be fast.", "barriers_and_rates": "The barrier is the largest rise in free energy along the path, from the separate reactants, their complex, or any intermediate that is reached before that rise's top. B3LYP-D4, with estimated thermal terms, judges which minima off the path are so reached. But where such a minimum seemed deep enough to raise the barrier, and its way in lay within about 30 kJ/mol of that top, ωB97M-V at 25 °C settles it for all methods. Every method's barrier is along the path that is lowest by ωB97M-V, which needn't be its own lowest. Rates are Eyring's, with no tunnelling or recrossing. The continuum is that of pure water at 25 °C at every temperature, which is a rough stand-in for a hot or concentrated bath, and its own entropy is counted in the energy. Bringing molecules together costs a gas's entropy here, so a barrier from the separate reactants probably grows too fast with temperature, by roughly 15 kJ/mol in 100 K, and these rates give no reliable activation energy."}, "known_errors": "These calculations missed their check against measurements, in every method. On 31 measured rates of molecules in water, ωB97M-V's barriers are 13 kJ/mol (17%) off on average, which is over a hundredfold in rate. It orders 49 of 53 clearly different pairs of molecules' rates rightly, but its differences are about as far off as the measured ones are large. Against 19 etch rates of Si, Ge and their compounds, each taken as one site's barrier, it's 27 kJ/mol (30%) off, and orders only 16 of 21 clear pairs rightly, so it doesn't predict selectivities. Its 22 activation energies are 30 kJ/mol (51%) too low on average. No molecule tested an oxidation, fluoride's attack on Si, or any bond of Si or Ge but Si–O, and nothing tested HfO₂, ZrO₂, a low-k film or any III–V compound but AlN. For metals, ωB97M-V's barriers are 15 kJ/mol (29%) too low on average for eight exchanges on dissolved Al and Ga. Against nine etch rates of metals' oxides they are 44 (54%) too low, and order only 8 of 14 clear pairs rightly. In our oxidations by peroxides, ωB97M-V is on average 14 kJ/mol (about 12% of the barrier) above CCSD(T) at 100 highest saddles whose O–O is over 1.7 Å, by up to 49, but on average level with it at 292 shorter ones. So a barrier with a long O–O is probably too high, and its choice between two mechanisms with unlike O–O lengths is unreliable. The products' complex is the lowest oxidised form that was found, which may lie further steps beyond the last saddle. In our own tests, three new searches in place of the one, with an earlier and less thorough way of following them up, moved 102 barriers by 4 kJ/mol (6%) on average, 13 of them by over 10, and by at most 26. Converging and vibrating the structures again in a triple-zeta basis on every atom moved 21 smaller cases' barriers by 1.2 kJ/mol (1.4%) on average, and by at most 4. The forces leave out the grid's response. Adding it, on a finer grid, moved 34 structures' free energies by 0.3 kJ/mol on average (0.4% of a typical barrier), and by at most 3.", "separate_reactants": {"about": "The zero of every level is the cluster alone at 1 mol/L, and the etchant together with its waters at 1 mol/L, each in the continuum. Its metal has taken up no more water there, so the other levels include any that it then binds.", "cluster": {"centre": "Al2", "centre's_charge": 1.28, "centre's_neighbours": [{"atoms": "Al2–Sb5", "group": "SbH₂, which leaves", "length_ang": 2.67, "bond_order": 0.86, "charge": -0.09}, {"atoms": "Al2–O1", "group": "OH", "length_ang": 1.747, "bond_order": 0.64, "charge": -0.99, "hydrogen_bonds_accepted": 0, "angle_from_the_leaving_atom": 115}, {"atoms": "Al2–O3", "group": "OH", "length_ang": 1.747, "bond_order": 0.65, "charge": -0.99, "hydrogen_bonds_accepted": 0, "angle_from_the_leaving_atom": 119}, {"atoms": "Al2–O4", "group": "OH₂", "length_ang": 1.916, "bond_order": 0.35, "charge": -0.7, "hydrogen_bonds_accepted": 0, "angle_from_the_leaving_atom": 108}], "highest_filled_eV": -8.032, "lowest_empty_eV": 0.6}, "etchant_with_its_waters": {"molecules": "H₂O₂ + 3 H₂O", "highest_filled_eV": -10.452}}, "mechanism": "oxidation in several steps", "lowest_path_found": [{"point": "the reactants' complex", "molecules": "AlSbH₆O₃ + H₂O₂ + 3 H₂O", "free_energy_at_25_C_kJ_per_mol": {"ωB97M-V": -1.3, "PBE0-D3(BJ)": -11.9, "r²SCAN-D4": -14.8, "LC-ωPBE-D3(BJ)": -2.0, "ωB97M-V in C-PCM": -13.4}, "energy_without_thermal_terms_by_ωB97M-V_kJ_per_mol": -68.2, "centre": "Al2", "centre's_charge": 1.25, "centre's_neighbours": [{"atoms": "Al2–Sb5", "group": "SbH₂, which leaves", "length_ang": 2.667, "bond_order": 0.88, "charge": -0.07}, {"atoms": "Al2–O1", "group": "OH", "length_ang": 1.762, "bond_order": 0.6, "charge": -0.93, "hydrogen_bonds_accepted": 1, "angle_from_the_leaving_atom": 115}, {"atoms": "Al2–O3", "group": "OH", "length_ang": 1.762, "bond_order": 0.6, "charge": -0.94, "hydrogen_bonds_accepted": 1, "angle_from_the_leaving_atom": 115}, {"atoms": "Al2–O4", "group": "OH₂", "length_ang": 1.861, "bond_order": 0.42, "charge": -0.75, "hydrogen_bonds_accepted": 0, "angle_from_the_leaving_atom": 110}], "imaginary_modes_counted_as_real_per_cm": ["23i"]}, {"point": "saddle 1", "what": "Between the two ends of its descents, Al2–O6 forms.", "unstable_mode_per_cm": "61i", "that_mode_mostly_changes": ["Al2–O6"], "free_energy_at_25_C_kJ_per_mol": {"ωB97M-V": 13.4, "PBE0-D3(BJ)": 10.2, "r²SCAN-D4": 5.6, "LC-ωPBE-D3(BJ)": 13.5, "ωB97M-V in C-PCM": 3.5}, "energy_without_thermal_terms_by_ωB97M-V_kJ_per_mol": -53.1, "centre": "Al2", "centre's_charge": 1.23, "centre's_neighbours": [{"atoms": "Al2–Sb5", "group": "SbH₂, which leaves", "length_ang": 2.663, "bond_order": 0.88, "charge": -0.07}, {"atoms": "Al2–O1", "group": "OH", "length_ang": 1.774, "bond_order": 0.56, "charge": -0.9, "hydrogen_bonds_accepted": 2, "angle_from_the_leaving_atom": 113}, {"atoms": "Al2–O3", "group": "OH", "length_ang": 1.76, "bond_order": 0.61, "charge": -0.95, "hydrogen_bonds_accepted": 1, "angle_from_the_leaving_atom": 119}, {"atoms": "Al2–O4", "group": "OH₂", "length_ang": 1.901, "bond_order": 0.39, "charge": -0.72, "hydrogen_bonds_accepted": 0, "angle_from_the_leaving_atom": 108}, {"atoms": "Al2–O6", "group": "OH(O)", "length_ang": 2.884, "bond_order": 0.09, "charge": -0.42, "hydrogen_bonds_accepted": 0, "angle_from_the_leaving_atom": 84}]}, {"point": "intermediate 1", "what": "an intermediate with the bond whole, and a new group other than water on the metal", "molecules": "AlSbH₈O₅ + 3 H₂O", "free_energy_at_25_C_kJ_per_mol": {"ωB97M-V": 11.1, "PBE0-D3(BJ)": 9.5, "r²SCAN-D4": -1.0, "LC-ωPBE-D3(BJ)": 11.7, "ωB97M-V in C-PCM": -2.4}, "energy_without_thermal_terms_by_ωB97M-V_kJ_per_mol": -62.6, "centre": "Al2", "centre's_charge": 1.2, "centre's_neighbours": [{"atoms": "Al2–Sb5", "group": "SbH₂, which leaves", "length_ang": 2.692, "bond_order": 0.83, "charge": -0.11}, {"atoms": "Al2–O1", "group": "OH", "length_ang": 1.795, "bond_order": 0.54, "charge": -0.91, "hydrogen_bonds_accepted": 2, "angle_from_the_leaving_atom": 117}, {"atoms": "Al2–O3", "group": "OH", "length_ang": 1.775, "bond_order": 0.6, "charge": -0.94, "hydrogen_bonds_accepted": 1, "angle_from_the_leaving_atom": 124}, {"atoms": "Al2–O4", "group": "OH₂", "length_ang": 1.98, "bond_order": 0.34, "charge": -0.71, "hydrogen_bonds_accepted": 0, "angle_from_the_leaving_atom": 94}, {"atoms": "Al2–O6", "group": "OH(O)", "length_ang": 2.108, "bond_order": 0.28, "charge": -0.38, "hydrogen_bonds_accepted": 0, "angle_from_the_leaving_atom": 90}]}, {"point": "saddle 2", "what": "Between the two ends of its descents, H18 moves from O7 to O9.", "unstable_mode_per_cm": "403i", "that_mode_mostly_changes": ["O9–H18", "O7–H18"], "free_energy_at_25_C_kJ_per_mol": {"ωB97M-V": 24.4, "PBE0-D3(BJ)": 15.0, "r²SCAN-D4": 7.7, "LC-ωPBE-D3(BJ)": 22.0, "ωB97M-V in C-PCM": 21.6}, "energy_without_thermal_terms_by_ωB97M-V_kJ_per_mol": -27.7, "centre": "Al2", "centre's_charge": 1.22, "centre's_neighbours": [{"atoms": "Al2–Sb5", "group": "SbH₂, which leaves", "length_ang": 2.666, "bond_order": 0.88, "charge": -0.08}, {"atoms": "Al2–O1", "group": "OH", "length_ang": 1.75, "bond_order": 0.64, "charge": -0.99, "hydrogen_bonds_accepted": 0, "angle_from_the_leaving_atom": 117}, {"atoms": "Al2–O3", "group": "OH", "length_ang": 1.766, "bond_order": 0.6, "charge": -0.94, "hydrogen_bonds_accepted": 1, "angle_from_the_leaving_atom": 117}, {"atoms": "Al2–O7", "group": "OH(O)", "length_ang": 1.88, "bond_order": 0.38, "charge": -0.45, "hydrogen_bonds_accepted": 1, "angle_from_the_leaving_atom": 106}], "other_changing_bonds": [{"atoms": "O7–H18", "length_ang": 1.197, "bond_order": 0.42}, {"atoms": "O9–H18", "length_ang": 1.218, "bond_order": 0.41}]}, {"point": "intermediate 2", "what": "an intermediate with the bond whole, and a new group other than water on the metal", "molecules": "AlSbH₆O₄ + 4 H₂O", "free_energy_at_25_C_kJ_per_mol": {"ωB97M-V": 0.6, "PBE0-D3(BJ)": -8.1, "r²SCAN-D4": -13.1, "LC-ωPBE-D3(BJ)": 0.4, "ωB97M-V in C-PCM": -11.7}, "energy_without_thermal_terms_by_ωB97M-V_kJ_per_mol": -59.7, "centre": "Al2", "centre's_charge": 1.23, "centre's_neighbours": [{"atoms": "Al2–Sb5", "group": "SbH₂, which leaves", "length_ang": 2.664, "bond_order": 0.9, "charge": -0.04}, {"atoms": "Al2–O1", "group": "OH", "length_ang": 1.755, "bond_order": 0.62, "charge": -0.93, "hydrogen_bonds_accepted": 1, "angle_from_the_leaving_atom": 118}, {"atoms": "Al2–O3", "group": "OH₂", "length_ang": 1.835, "bond_order": 0.45, "charge": -0.76, "hydrogen_bonds_accepted": 0, "angle_from_the_leaving_atom": 113}, {"atoms": "Al2–O6", "group": "O(O)", "length_ang": 1.807, "bond_order": 0.51, "charge": -0.58, "hydrogen_bonds_accepted": 1, "angle_from_the_leaving_atom": 103}]}, {"point": "saddle 3", "what": "Between the two ends of its descents, Sb5–O6 forms, Al2–Sb5 breaks, O6–O7 breaks and H17 moves from O1 to O7.", "unstable_mode_per_cm": "489i", "that_mode_mostly_changes": ["O6–O7", "Sb5–O6"], "free_energy_at_25_C_kJ_per_mol": {"ωB97M-V": 35.6, "PBE0-D3(BJ)": 21.9, "r²SCAN-D4": -13.0, "LC-ωPBE-D3(BJ)": 54.1, "ωB97M-V in C-PCM": 27.0}, "energy_without_thermal_terms_by_ωB97M-V_kJ_per_mol": -28.4, "centre": "Al2", "centre's_charge": 1.31, "centre's_neighbours": [{"atoms": "Al2–Sb5", "group": "SbH₂, which leaves", "length_ang": 2.876, "bond_order": 0.57, "charge": -0.14}, {"atoms": "Al2–O1", "group": "OH₂", "length_ang": 1.931, "bond_order": 0.36, "charge": -0.73, "hydrogen_bonds_accepted": 0, "angle_from_the_leaving_atom": 163}, {"atoms": "Al2–O3", "group": "OH", "length_ang": 1.755, "bond_order": 0.64, "charge": -0.99, "hydrogen_bonds_accepted": 0, "angle_from_the_leaving_atom": 99}, {"atoms": "Al2–O4", "group": "OH₂", "length_ang": 1.871, "bond_order": 0.41, "charge": -0.74, "hydrogen_bonds_accepted": 0, "angle_from_the_leaving_atom": 93}, {"atoms": "Al2–O6", "group": "O(O)", "length_ang": 1.802, "bond_order": 0.53, "charge": -0.59, "hydrogen_bonds_accepted": 1, "angle_from_the_leaving_atom": 72}], "other_changing_bonds": [{"atoms": "Sb5–O6", "length_ang": 2.884, "bond_order": 0.14}, {"atoms": "O6–O7", "length_ang": 1.656, "bond_order": 0.83}]}, {"point": "the products' complex", "molecules": "AlSbH₆O₄ + 4 H₂O", "free_energy_at_25_C_kJ_per_mol": {"ωB97M-V": -434.2, "PBE0-D3(BJ)": -422.5, "r²SCAN-D4": -438.1, "LC-ωPBE-D3(BJ)": -429.9, "ωB97M-V in C-PCM": -424.3}, "energy_without_thermal_terms_by_ωB97M-V_kJ_per_mol": -496.8, "centre": "Al2", "centre's_charge": 1.53, "centre's_neighbours": [{"atoms": "Al2–Sb5", "group": "SbH₂(O), which leaves", "length_ang": 3.52, "bond_order": 0.04, "charge": 0.87}, {"atoms": "Al2–O1", "group": "OH", "length_ang": 1.746, "bond_order": 0.65, "charge": -0.99, "hydrogen_bonds_accepted": 0}, {"atoms": "Al2–O3", "group": "OH", "length_ang": 1.759, "bond_order": 0.59, "charge": -0.94, "hydrogen_bonds_accepted": 1}, {"atoms": "Al2–O4", "group": "OH", "length_ang": 1.759, "bond_order": 0.59, "charge": -0.94, "hydrogen_bonds_accepted": 1}, {"atoms": "Al2–O6", "group": "OH(Sb)", "length_ang": 1.816, "bond_order": 0.46, "charge": -0.87, "hydrogen_bonds_accepted": 0}]}], "barrier": {"at_25_C_kJ_per_mol": {"ωB97M-V": 36.9, "PBE0-D3(BJ)": 33.7, "r²SCAN-D4": 22.5, "LC-ωPBE-D3(BJ)": 56.1, "ωB97M-V in C-PCM": 40.4}, "range_over_the_methods_kJ_per_mol": 33.6, "that_range_as_percent_of_ωB97M-V's_barrier": 91, "by_ωB97M-V_it_runs": "from the reactants' complex to saddle 3", "its_parts_by_ωB97M-V_kJ_per_mol": {"energy_in_a_vacuum": 93.2, "the_continuum": -53.4, "zero_point_energy": -5.3, "thermal_enthalpy": -0.2, "minus_T_times_entropy": 2.5}, "the_same_rise_by_the_structures'_B3LYP-D4_kJ_per_mol": 30.7}, "rates": [{"celsius": 25, "barrier_by_ωB97M-V_kJ_per_mol": 36.9, "log10_of_the_rate_per_second_with_1_mol_per_L_of_etchant": {"ωB97M-V": 6.3, "PBE0-D3(BJ)": 6.9, "r²SCAN-D4": 8.9, "LC-ωPBE-D3(BJ)": 3.0, "ωB97M-V in C-PCM": 5.7}}, {"celsius": 80, "barrier_by_ωB97M-V_kJ_per_mol": 47.3, "log10_of_the_rate_per_second_with_1_mol_per_L_of_etchant": {"ωB97M-V": 5.9, "PBE0-D3(BJ)": 7.8, "r²SCAN-D4": 9.6, "LC-ωPBE-D3(BJ)": 3.1, "ωB97M-V in C-PCM": 6.9}}], "another_path": {"mechanism": "oxidation in several steps", "points": ["the reactants' complex", "saddle 1", "intermediate 1", {"point": "saddle 4", "what": "Between the two ends of its descents, Sb5–O6 forms, Al2–Sb5 breaks, O6–O7 breaks and H13 moves from O4 to O7.", "unstable_mode_per_cm": "481i", "that_mode_mostly_changes": ["O6–O7", "Sb5–O6"], "free_energy_at_25_C_kJ_per_mol": {"ωB97M-V": 50.7, "PBE0-D3(BJ)": 31.8, "r²SCAN-D4": -4.1, "LC-ωPBE-D3(BJ)": 67.4, "ωB97M-V in C-PCM": 38.0}, "energy_without_thermal_terms_by_ωB97M-V_kJ_per_mol": -11.5, "centre": "Al2", "centre's_charge": 1.29, "centre's_neighbours": [{"atoms": "Al2–Sb5", "group": "SbH₂, which leaves", "length_ang": 2.826, "bond_order": 0.65, "charge": -0.08}, {"atoms": "Al2–O1", "group": "OH", "length_ang": 1.771, "bond_order": 0.58, "charge": -0.94, "hydrogen_bonds_accepted": 1, "angle_from_the_leaving_atom": 108}, {"atoms": "Al2–O3", "group": "OH", "length_ang": 1.783, "bond_order": 0.57, "charge": -0.93, "hydrogen_bonds_accepted": 1, "angle_from_the_leaving_atom": 93}, {"atoms": "Al2–O4", "group": "OH₂", "length_ang": 1.891, "bond_order": 0.39, "charge": -0.73, "hydrogen_bonds_accepted": 0, "angle_from_the_leaving_atom": 140}, {"atoms": "Al2–O6", "group": "OH(O)", "length_ang": 1.959, "bond_order": 0.34, "charge": -0.42, "hydrogen_bonds_accepted": 0, "angle_from_the_leaving_atom": 76}], "other_changing_bonds": [{"atoms": "Sb5–O6", "length_ang": 3.025, "bond_order": 0.11}, {"atoms": "O6–O7", "length_ang": 1.615, "bond_order": 0.85}]}, "the products' complex"], "barrier_at_25_C_kJ_per_mol": {"ωB97M-V": 52.0, "PBE0-D3(BJ)": 43.6, "r²SCAN-D4": 20.4, "LC-ωPBE-D3(BJ)": 69.4, "ωB97M-V in C-PCM": 51.4}}, "net_reaction": {"about": "That bond's reaction with the neutral reagent, between separate molecules in the continuum with no explicit water, each at 1 mol/L but for water, which is pure. The form of [OH][Al]([OH])(<-[OH2])[O][SbH2] that is used has OH(Al) and OH(Al)(Sb) in place of the named form's O(Al)(Sb) and OH₂(Al), since none was found that is clearly lower by ωB97M-V. The path's own products may differ from these, as by taking up water. Against eight measured equilibria, ωB97M-V's net reactions are 28 kJ/mol (109%) too favourable for the four in which HF replaces a borate's OH, and 6 (47%) off on average for the rest.", "smiles": "OO + [OH][Al]([OH])(<-[OH2])[SbH2] >> O + [OH][Al]([OH])(<-[OH2])[O][SbH2]", "free_energy_at_25_C_kJ_per_mol": {"ωB97M-V": -433.0, "PBE0-D3(BJ)": -410.6, "r²SCAN-D4": -425.5, "LC-ωPBE-D3(BJ)": -425.9, "CCSD(T)": -439.8, "ωB97M-V in C-PCM": -412.2}, "energy_without_thermal_terms_by_ωB97M-V_kJ_per_mol": -446.5}, "other_saddles_or_held_points": {"about": "These are the structures' own B3LYP-D4 energies, with no thermal terms, above the reactants' complex. None is on the paths above.", "list": [{"between": ["the reactants' complex", "the products' complex"], "is_a_saddle": true, "energy_kJ_per_mol": 47.1, "changing_bonds_ang": ["Al–Sb 2.81", "Al–O 2.00", "Sb–O 3.02", "O–O 1.63"]}]}, "starts_in_the_search": 10553, "series": ["Al(OH)₂(H₂O) bound to an element of group V, in which what changes is the group that leaves", "M(OH)₂(H₂O)–SbH₂, in which what changes is the element M", "Al(OH)₂(H₂O)–SbH₂ with each etchant"], "structures_ang": {"the separate cluster": ["O 2.089 0.196 0.515", "Al 0.450 0.188 -0.092", "O 0.318 0.908 -1.678", "O -0.351 1.629 0.884", "Sb -0.935 -2.030 0.450", "H 2.297 -0.392 1.254", "H 0.260 0.312 -2.437", "H -1.242 1.931 0.632", "H -0.315 1.627 1.857", "H -0.281 -2.863 -0.909", "H -2.290 -1.507 -0.477"], "the reactants' complex": ["O 1.496 0.673 0.740", "Al -0.171 0.991 1.217", "O -0.613 -0.138 2.495", "O -1.097 0.408 -0.289", "Sb -0.735 3.551 1.708", "O -0.904 -2.210 -0.672", "O 0.213 -2.576 -1.505", "O -0.230 -2.705 1.824", "O -0.186 1.373 -2.540", "O 1.739 -0.353 -1.675", "H 2.225 1.047 1.252", "H -1.451 0.003 2.958", "H -0.853 0.847 -1.167", "H -1.055 -0.582 -0.464", "H -0.841 3.928 0.031", "H -2.430 3.250 1.785", "H -0.610 -2.486 0.253", "H 0.767 -1.746 -1.546", "H 0.712 -2.902 1.943", "H -0.346 -1.766 2.144", "H -0.658 1.063 -3.328", "H 0.602 0.782 -2.455", "H 2.655 -0.494 -1.956", "H 1.774 0.040 -0.754"], "saddle 1": ["O -0.623 -1.305 0.160", "Al 0.709 -0.150 -0.040", "O 1.601 -0.243 -1.554", "O 2.091 -0.931 1.005", "Sb 0.169 2.253 0.974", "O -1.328 0.538 -1.961", "O -1.926 -0.769 -2.092", "O 4.023 -1.053 -0.730", "O -2.750 -0.280 1.514", "O -3.205 1.639 -0.381", "H -0.399 -2.218 0.393", "H 1.144 0.030 -2.361", "H 2.283 -0.567 1.886", "H 2.964 -1.045 0.503", "H 1.797 2.506 1.482", "H -0.242 1.600 2.515", "H -2.010 1.026 -1.415", "H -1.543 -1.212 -1.285", "H 3.276 -0.784 -1.323", "H 4.272 -1.948 -1.012", "H -1.959 -0.688 1.077", "H -2.400 0.136 2.317", "H -3.096 0.993 0.365", "H -2.849 2.473 -0.037"], "intermediate 1": ["O -0.563 -1.275 0.250", "Al 0.601 0.045 -0.105", "O 1.733 -0.189 -1.452", "O 2.003 -0.626 1.121", "Sb 0.291 2.358 1.237", "O -0.899 0.650 -1.458", "O -1.534 -0.505 -2.058", "O 3.595 -1.880 -0.591", "O -2.785 -0.397 1.518", "O -2.961 1.635 -0.255", "H -0.213 -2.101 0.611", "H 1.437 0.058 -2.338", "H 2.669 -1.230 0.683", "H 1.727 -1.036 1.957", "H -0.106 3.309 -0.141", "H 1.953 2.793 1.104", "H -1.686 1.124 -1.003", "H -1.396 -1.160 -1.322", "H 2.979 -1.340 -1.155", "H 3.374 -2.805 -0.778", "H -1.950 -0.760 1.115", "H -2.530 -0.106 2.407", "H -2.983 0.962 0.478", "H -2.753 2.478 0.177"], "saddle 2": ["O 0.918 1.552 -1.586", "Al 1.177 0.215 -0.487", "O 1.526 -1.264 -1.388", "O -1.281 2.421 1.579", "Sb 2.647 0.684 1.688", "O -0.688 -1.026 1.036", "O -0.604 0.074 0.098", "O -0.527 -1.968 -2.962", "O -2.200 -0.533 -1.605", "O -0.784 0.352 3.324", "H -0.721 -0.543 1.917", "H 1.946 -1.991 -0.908", "H -1.130 1.716 0.916", "H -2.213 2.667 1.477", "H 2.941 -0.989 1.974", "H 4.112 0.822 0.791", "H 1.683 1.910 -2.057", "H -1.424 -0.183 -0.735", "H -0.697 -2.919 -2.881", "H 0.277 -1.789 -2.395", "H -2.471 0.243 -2.123", "H -1.626 -1.114 -2.216", "H 0.122 0.450 3.661", "H -0.982 1.212 2.882"], "intermediate 2": ["O 1.149 0.859 1.903", "Al -0.266 0.181 1.116", "O 0.491 -0.980 -0.086", "O 3.215 1.718 0.425", "Sb -2.141 -0.952 2.631", "O -1.189 1.387 0.138", "O -0.269 2.002 -0.819", "O -1.220 -2.022 -1.737", "O 2.672 -0.286 -1.298", "O -2.901 0.100 -1.540", "H 1.003 1.381 2.705", "H 2.963 0.482 -0.737", "H 4.031 1.577 0.929", "H 2.477 1.445 1.036", "H -2.808 -1.798 1.287", "H -1.120 -2.288 3.006", "H -0.153 2.892 -0.444", "H -0.144 -1.436 -0.736", "H -1.924 -1.320 -1.701", "H -1.629 -2.815 -1.358", "H 2.486 0.089 -2.173", "H 1.337 -0.719 -0.591", "H -2.342 0.605 -0.895", "H -3.718 -0.103 -1.060"], "saddle 3": ["O 1.692 -1.421 0.192", "Al -0.145 -1.092 -0.305", "O -0.247 -2.546 -1.284", "O 0.314 0.411 -1.320", "Sb -2.935 -0.398 -0.230", "O -0.604 -0.816 1.415", "O 0.643 -1.002 2.489", "O -0.850 1.845 1.975", "O 3.023 0.485 -1.220", "O -0.786 2.636 -0.610", "H 2.371 -0.818 -0.197", "H -1.120 -2.716 -1.664", "H -0.143 1.296 -1.094", "H 1.284 0.591 -1.421", "H -3.437 -1.988 0.219", "H -3.034 -0.837 -1.904", "H 1.672 -1.291 1.183", "H 0.348 -1.827 2.909", "H -1.702 1.986 2.415", "H -0.811 0.869 1.797", "H 3.458 1.233 -0.779", "H 3.584 0.269 -1.982", "H -0.880 2.438 0.361", "H -1.694 2.693 -0.946"], "the products' complex": ["O 1.051 -2.673 -1.649", "Al 0.117 -1.283 -1.155", "O -1.103 -1.551 0.083", "O -0.644 -0.531 -2.551", "Sb 2.700 -0.426 1.077", "O 1.235 -0.080 -0.379", "O -0.750 -0.695 2.586", "O 0.256 2.294 -0.143", "O -0.575 2.017 2.444", "O -1.802 1.820 -1.898", "H 1.606 -3.102 -0.984", "H -1.776 -2.232 -0.049", "H -0.882 -1.041 1.659", "H -0.121 -0.454 -3.361", "H 1.982 -1.927 1.505", "H 3.700 -1.214 -0.078", "H 0.874 0.874 -0.294", "H 0.106 -1.056 2.864", "H -0.109 2.268 0.777", "H -0.525 2.237 -0.746", "H -0.659 1.030 2.522", "H -1.454 2.364 2.659", "H -1.820 2.397 -2.677", "H -1.407 0.962 -2.215"], "saddle 4": ["O 0.752 -0.671 -1.276", "Al -0.641 0.134 -0.538", "O -1.779 -1.082 0.099", "O -0.136 0.654 1.209", "Sb -2.397 0.945 -2.598", "O -0.112 1.984 -0.909", "O 1.161 2.659 -0.180", "O -0.832 -3.043 1.644", "O 0.494 -1.124 2.982", "O 2.899 0.886 -1.224", "H 0.811 -1.631 -1.171", "H -2.400 -1.454 -0.541", "H 0.505 1.394 1.219", "H 0.139 -0.029 1.913", "H -3.246 2.164 -1.729", "H -1.472 2.131 -3.440", "H -0.032 2.283 -1.839", "H 1.881 2.063 -0.546", "H -1.238 -2.349 1.048", "H -1.573 -3.432 2.130", "H 0.059 -1.926 2.583", "H 1.444 -1.318 2.987", "H 3.538 0.565 -0.571", "H 2.175 0.197 -1.251"]}, "run_times": ["search by a learned potential (OrbMol-v2) plus a model of solvation, 2 runs (24 atoms): 396 to 782 s each on 32 vCPUs (AMD EPYC).", "convergence of saddles, with the descents to their ends, by B3LYP-D4 in C-PCM water, in PySCF, 11 runs (24 atoms): 357 to 901 s each on 8 vCPUs (AMD EPYC, Intel Xeon).", "relaxation of the lowest candidates by B3LYP-D4 in C-PCM water, in PySCF, 4 runs (24 atoms): 340 to 491 s each on 8 vCPUs (AMD EPYC, Intel Xeon).", "vibrations by B3LYP-D4 in C-PCM water, in PySCF, 13 runs (24 atoms): 588 to 1,032 s each on 16 vCPUs (AMD EPYC, Intel Xeon).", "def2-TZVPD single points in PySCF, in four functionals in SMD water, and in ωB97M-V also in C-PCM and a vacuum, 21 runs (3 to 24 atoms): 18 to 1,161 s each on 4 vCPUs (AMD EPYC, Intel Xeon).", "search by a learned potential (OrbMol-v2) plus a model of solvation, 8 runs (11 to 24 atoms): 37 to 1,402 s each on 16 vCPUs (AMD EPYC, Intel Xeon).", "relaxation of the lowest candidates by B3LYP-D4 in C-PCM water, in PySCF, 6 runs (3 to 13 atoms): 17 to 259 s each on 4 vCPUs (AMD EPYC, Intel Xeon).", "vibrations by B3LYP-D4 in C-PCM water, in PySCF, 6 runs (3 to 13 atoms): 7 to 356 s each on 4 vCPUs (AMD EPYC, Intel Xeon).", "search by a learned potential (OrbMol-v2) plus a model of solvation, 2 runs (3 to 4 atoms): 10 to 60 s each on 4 vCPUs (AMD EPYC)."]}